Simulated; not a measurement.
{"formula": "Sr17Ta10S42", "space_group": "P1", "property": "relaxed structure and formation energy", "method": {"name": "r²SCAN+rVV10", "program": "dft"}, "notes": ["A learned potential took the relaxation's first steps, and DFT finished it. No distortion of lower symmetry was looked for, except any that an order of spins or orbitals brings, so the crystal may be unstable against one.", "The values with spin–orbit coupling rest on a further run, with no atom moved. All the others leave it out.", "The hull is built from a list of measured and predicted phases of these elements, in the same method. Most of those were relaxed by a learned potential and then loosely by DFT, which in a few left the potential's cell as it was.", "In our tests the cohesive energies of 22 transition metals missed by 0.4 eV per atom on average, and a compound carries its elements' errors in proportion.", "A label such as Sr1 counts that element's sites, in the structure's order.", "The relaxed crystal is itself among the listed phases, one from the Materials Project.", "The gap in r²SCAN+rVV10 is typically 20 to 30% too narrow, by our tests."], "caution": "Some of these results are doubtful; see the notes after them.", "structure": {"cell": {"a": 12.161, "b": 12.186, "c": 12.195, "alpha": 96.4, "beta": 95.9, "gamma": 96.54}, "sites": [["Sr", "1a", 0, 0, 0], ["Sr", "1a", 0.0065, 0.8669, 0.633], ["Sr", "1a", 0.2073, 0.9727, 0.3566], ["Sr", "1a", 0.2239, 0.632, 0.1481], ["Sr", "1a", 0.241, 0.4985, 0.773], ["Sr", "1a", 0.3277, 0.3421, 0.3439], ["Sr", "1a", 0.347, 0.2158, 0.9858], ["Sr", "1a", 0.3711, 0.863, 0.7769], ["Sr", "1a", 0.5412, 0.3142, 0.6705], ["Sr", "1a", 0.5677, 0.9628, 0.4809], ["Sr", "1a", 0.5809, 0.8436, 0.1211], ["Sr", "1a", 0.6706, 0.5312, 0.304], ["Sr", "1a", 0.6837, 0.6832, 0.6855], ["Sr", "1a", 0.7074, 0.2026, 0.1061], ["Sr", "1a", 0.8679, 0.6361, 0.0129], ["Sr", "1a", 0.9017, 0.168, 0.4455], ["Sr", "1a", 0.9135, 0.317, 0.8233], ["Ta", "1a", 0.0134, 0.3093, 0.1262], ["Ta", "1a", 0.1796, 0.1459, 0.6261], ["Ta", "1a", 0.295, 0.9278, 0.0701], ["Ta", "1a", 0.345, 0.6438, 0.4535], ["Ta", "1a", 0.4828, 0.1177, 0.26], ["Ta", "1a", 0.5145, 0.4853, 0.9497], ["Ta", "1a", 0.6781, 0.9868, 0.7848], ["Ta", "1a", 0.8087, 0.4335, 0.5593], ["Ta", "1a", 0.8488, 0.8089, 0.286], ["Ta", "1a", 0.9858, 0.6147, 0.7539], ["S", "1a", 0.0079, 0.431, 0.6458], ["S", "1a", 0.01, 0.1197, 0.687], ["S", "1a", 0.0658, 0.5515, 0.9206], ["S", "1a", 0.0962, 0.2444, 0.9768], ["S", "1a", 0.1298, 0.8494, 0.1283], ["S", "1a", 0.1296, 0.4319, 0.2478], ["S", "1a", 0.154, 0.7056, 0.7126], ["S", "1a", 0.1529, 0.2035, 0.456], ["S", "1a", 0.1972, 0.7249, 0.3917], ["S", "1a", 0.2191, 0.9887, 0.9075], ["S", "1a", 0.2393, 0.9754, 0.6028], ["S", "1a", 0.2762, 0.1185, 0.1863], ["S", "1a", 0.295, 0.4924, 0.5378], ["S", "1a", 0.3063, 0.2669, 0.7442], ["S", "1a", 0.3431, 0.4621, 0.0084], ["S", "1a", 0.3548, 0.7642, 0.994], ["S", "1a", 0.4092, 0.9102, 0.2616], ["S", "1a", 0.4226, 0.5792, 0.2996], ["S", "1a", 0.4446, 0.1594, 0.4433], ["S", "1a", 0.47, 0.7657, 0.5759], ["S", "1a", 0.4875, 0.0432, 0.0505], ["S", "1a", 0.4906, 0.5483, 0.7823], ["S", "1a", 0.5217, 0.3008, 0.215], ["S", "1a", 0.5273, 0.0637, 0.7188], ["S", "1a", 0.5754, 0.3156, 0.9233], ["S", "1a", 0.6129, 0.8395, 0.8682], ["S", "1a", 0.6229, 0.4768, 0.5247], ["S", "1a", 0.6342, 0.6052, 0.0752], ["S", "1a", 0.6667, 0.0751, 0.2971], ["S", "1a", 0.6783, 0.7819, 0.3482], ["S", "1a", 0.7608, 0.9228, 0.6354], ["S", "1a", 0.7581, 0.2525, 0.6109], ["S", "1a", 0.794, 0.5087, 0.7843], ["S", "1a", 0.8024, 0.1068, 0.906], ["S", "1a", 0.8263, 0.8683, 0.1149], ["S", "1a", 0.8365, 0.3827, 0.3802], ["S", "1a", 0.8638, 0.3921, 0.063], ["S", "1a", 0.8802, 0.6376, 0.5688], ["S", "1a", 0.9097, 0.6426, 0.2624], ["S", "1a", 0.9212, 0.7811, 0.837], ["S", "1a", 0.9449, 0.1553, 0.1999], ["S", "1a", 0.9681, 0.936, 0.4072]], "relaxed_in": "r²SCAN+rVV10", "before_relaxation": {"source": "a calculated one from the Materials Project", "space_group": "P1", "cell": {"a": 12.335, "b": 12.342, "c": 12.38, "alpha": 96.66, "beta": 96.32, "gamma": 96.77}, "sites": [["Sr", "1a", 0, 0, 0], ["Sr", "1a", 0.0015, 0.8681, 0.629], ["Sr", "1a", 0.2097, 0.9736, 0.3511], ["Sr", "1a", 0.2304, 0.6347, 0.1419], ["Sr", "1a", 0.2388, 0.5004, 0.7658], ["Sr", "1a", 0.33, 0.3434, 0.3435], ["Sr", "1a", 0.344, 0.2159, 0.9825], ["Sr", "1a", 0.3673, 0.8665, 0.7708], ["Sr", "1a", 0.5426, 0.3111, 0.6694], ["Sr", "1a", 0.5702, 0.9648, 0.4756], ["Sr", "1a", 0.5802, 0.8464, 0.1147], ["Sr", "1a", 0.669, 0.5371, 0.306], ["Sr", "1a", 0.6801, 0.6802, 0.6846], ["Sr", "1a", 0.7068, 0.2068, 0.1029], ["Sr", "1a", 0.868, 0.6357, 0.0096], ["Sr", "1a", 0.904, 0.1737, 0.4397], ["Sr", "1a", 0.9119, 0.3174, 0.8176], ["Ta", "1a", 0.0143, 0.3097, 0.1184], ["Ta", "1a", 0.1776, 0.1467, 0.6192], ["Ta", "1a", 0.2958, 0.9297, 0.0657], ["Ta", "1a", 0.3452, 0.6465, 0.4475], ["Ta", "1a", 0.4824, 0.1188, 0.2545], ["Ta", "1a", 0.5132, 0.4838, 0.9457], ["Ta", "1a", 0.6758, 0.9849, 0.7815], ["Ta", "1a", 0.8047, 0.4336, 0.5566], ["Ta", "1a", 0.847, 0.8118, 0.2813], ["Ta", "1a", 0.9827, 0.6159, 0.7504], ["S", "1a", 0.0029, 0.4329, 0.6422], ["S", "1a", 0.008, 0.1231, 0.6759], ["S", "1a", 0.0649, 0.5527, 0.9136], ["S", "1a", 0.0921, 0.2403, 0.9699], ["S", "1a", 0.1326, 0.8501, 0.1234], ["S", "1a", 0.1365, 0.4312, 0.2349], ["S", "1a", 0.1484, 0.7066, 0.7071], ["S", "1a", 0.154, 0.203, 0.4498], ["S", "1a", 0.201, 0.7271, 0.3807], ["S", "1a", 0.2176, 0.9893, 0.9048], ["S", "1a", 0.234, 0.9763, 0.5981], ["S", "1a", 0.2769, 0.1186, 0.1815], ["S", "1a", 0.2895, 0.4984, 0.5309], ["S", "1a", 0.3033, 0.2681, 0.7378], ["S", "1a", 0.3423, 0.4625, 0.0013], ["S", "1a", 0.3546, 0.7679, 0.9874], ["S", "1a", 0.4099, 0.9117, 0.2545], ["S", "1a", 0.4233, 0.5784, 0.2976], ["S", "1a", 0.4441, 0.157, 0.4368], ["S", "1a", 0.468, 0.7691, 0.5707], ["S", "1a", 0.4857, 0.0455, 0.0469], ["S", "1a", 0.4896, 0.5428, 0.7781], ["S", "1a", 0.5206, 0.3011, 0.2127], ["S", "1a", 0.5281, 0.0624, 0.713], ["S", "1a", 0.5711, 0.3141, 0.921], ["S", "1a", 0.6073, 0.8392, 0.8625], ["S", "1a", 0.6195, 0.4742, 0.5236], ["S", "1a", 0.6334, 0.6034, 0.0711], ["S", "1a", 0.6652, 0.0776, 0.2907], ["S", "1a", 0.677, 0.7866, 0.3407], ["S", "1a", 0.7575, 0.919, 0.6346], ["S", "1a", 0.7577, 0.2528, 0.6055], ["S", "1a", 0.7932, 0.5082, 0.7811], ["S", "1a", 0.7997, 0.1045, 0.9035], ["S", "1a", 0.826, 0.868, 0.1105], ["S", "1a", 0.8307, 0.3849, 0.3782], ["S", "1a", 0.8665, 0.3926, 0.0561], ["S", "1a", 0.8734, 0.6372, 0.568], ["S", "1a", 0.9043, 0.6453, 0.2598], ["S", "1a", 0.9196, 0.78, 0.8338], ["S", "1a", 0.944, 0.1603, 0.1951], ["S", "1a", 0.9671, 0.9377, 0.4027]]}}, "values": {"formation_energy_eV_per_atom": -1.804, "energy_above_hull_meV_per_atom": 6, "cohesive_energy_eV_per_atom": 5.36, "band_gap_eV": 2.06, "density_g_per_cm3": 4.35, "volume_Å3_per_atom": 25.68, "magnetic_order": "none", "formation_energy_with_spin_orbit_eV_per_atom": -1.802, "band_gap_with_spin_orbit_eV": 1.99, "dimensions_of_bonding": 3, "is_polar": true, "nearest_neighbours_Å": {"Ta–S": 2.23, "Sr–S": 2.92}, "neighbours": {"Sr1, Sr4 and Sr12": "7 S at 2.94 to 3.20 Å [more S from 3.88 Å]", "Sr2, Sr5, Sr6, Sr10 and Sr15": "7 S at 2.92 to 3.14 Å", "Sr3, Sr7, Sr11, Sr13 and Sr17": "8 S at 2.94 to 3.46 Å", "Sr8 and Sr14": "8 S (7 at 2.95 to 3.15 and 1 at 3.83 to 3.87 Å) and 2 Ta at 3.59 to 3.85 Å [more S from 4.26 Å]", "Sr9": "8 S (7 at 2.96 to 3.21 and 1 at 3.70 Å) [1 more S at 4.19 Å]", "Sr16": "8 S (7 at 2.97 to 3.24 and 1 at 3.82 Å) and 1 Ta at 3.72 Å [1 more S at 4.29 Å]", "Ta1, Ta2, Ta4, Ta6, Ta7 and Ta9": "4 S at 2.23 to 2.30 Å [TaS₄ tetrahedron, angles 106 to 114°]", "Ta3": "6 S (3 at 2.33 to 2.34 and 3 at 2.63 to 2.64 Å) [TaS₆ octahedron, uneven bonds, angles 78 to 99°]", "Ta5, Ta8 and Ta10": "6 S at 2.27 to 2.82 Å [TaS₆ octahedron, uneven bonds, angles 79 to 100°]", "S1": "2 Ta at 2.53 and 2.55 Å (85° apart) and 3 Sr (1 at 2.96, 1 at 3.07 and 1 at 3.82 Å)", "S2, S4, S5, S7, S8, S10, S11, S14, S15, S16, S18, S20, S22, S24, S25, S26, S27, S28, S30, S31, S32, S34, S35, S37, S41 and S42": "1 Ta at 2.26 to 2.39 Å and 3 Sr at 2.94 to 3.24 Å", "S3, S19, S23, S29 and S40": "1 Ta at 2.34 to 2.41 Å and 4 Sr at 2.99 to 3.46 Å", "S6, S9, S13 and S39": "1 Ta at 2.23 to 2.26 Å and 2 Sr at 2.92 to 3.18 Å", "S12 and S17": "2 Ta at 2.58 to 2.63 Å (85° apart) and 3 Sr at 2.96 to 3.12 Å", "S21 and S33": "2 Ta at 2.62 to 2.82 Å and 4 Sr (3 at 2.94 to 3.09 and 1 at 3.70 to 3.83 Å)", "S36": "1 Ta at 2.27 Å and 3 Sr (1 at 2.99, 1 at 3.00 and 1 at 3.87 Å)", "S38": "2 Ta at 2.52 and 2.54 Å (86° apart) and 2 Sr at 2.98 and 3.01 Å"}, "shortest_distances_of_other_pairs_Å": {"Ta–Ta": 3.44, "Sr–Ta": 3.55}, "lowest_mixture_of_other_formulas": [{"formula": "SrS", "space_group": "Fm-3m", "share_of_atoms": 0.493, "formation_energy_eV_per_atom": -2.489, "structure_is_from": "the Materials Project"}, {"formula": "TaS3", "space_group": "P2_1/m", "share_of_atoms": 0.29, "formation_energy_eV_per_atom": -0.964, "structure_is_from": "the Materials Project"}, {"formula": "TaS2", "space_group": "P6_3/mmc", "share_of_atoms": 0.217, "formation_energy_eV_per_atom": -1.209, "structure_is_from": "the Materials Project"}], "energy_above_that_mixture_meV_per_atom": -35}, "notes_on_the_results": {"notes": ["Through its 7 to 8 S, each Sr shares faces with 0 to 2 Sr and 0 to 2 Ta, edges with 2 to 5 Sr and 1 to 2 Ta, and corners with 4 to 7 Sr and 2 to 4 Ta. Through its 4 to 6 S, each Ta shares faces with 0 to 6 Sr and 0 to 1 Ta, edges with 0 to 3 Sr, and corners with 3 to 6 Sr.", "The formation energy is relative to fcc Sr (ferromagnetic in r²SCAN+rVV10, unlike the real metal; the moments lower that metal by about 8 meV per Sr atom), bcc Ta and orthorhombic S₈.", "The crystal lies 6 meV per atom above another structure of this formula, one from the Materials Project in space group P1 too but with its atoms arranged differently. That structure has a formation energy of −1.810 eV per atom and 25.7 Å³ per atom, and is listed with 69 atoms in its primitive cell. On its own mesh of k-points, that structure's gap is 2.1 eV in r²SCAN+rVV10.", "No moments survive from a start with parallel spins.", "Whether the band gap is direct is left open, since the calculated cell is nearly 3 copies of a smaller one, whose bands it folds together."], "on_the_method": {"known_error": "On compounds with a large volume per atom in our tests, it missed measured formation enthalpies by 0.06 eV per atom and volumes by 1.7% on average. Its competing phases and elements may have used any of our builds. Put on one zero, their energies agreed within 0.13 meV per atom in nine of ten, but about one magnetic run in fifty ended in another state."}}, "run_times": {"relaxation_and_ground_state": ["The learned potential PET-MAD, first guess at the structure, which DFT may not use (69 atoms): 16 s on 4 vCPUs (Intel Xeon).", "r²SCAN+rVV10 single point, 3 runs (69 atoms): from 26 s (6 k-points) to 89 s (3×3×3 k-mesh) on 16 vCPUs (Intel Xeon), summing to 3.1 min.", "r²SCAN+rVV10 relaxation (69 atoms, 8 k-points, 6 steps): 1.7 min on 16 vCPUs (Intel Xeon).", "r²SCAN+rVV10 single point with band energies, 2 runs (69 atoms, 8 k-points): 5.2 min (bands at 58 k-points) and 6.1 min (bands at 56 k-points) on 16 vCPUs (Intel Xeon).", "r²SCAN+rVV10+SOC single point with band energies (69 atoms, 6 k-points, bands at 12 k-points): 4.4 min on 16 vCPUs (Intel Xeon).", "Together these used 5.5 vCPU-hours."]}}